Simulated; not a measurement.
{"material": "amorphous Si₉₂N₈ at 2.439 g/cm³", "nominal_atomic_percent": {"N": 8.0, "Si": 92.0}, "how_its_cells_were_made": "Learned potentials (NEPs) cooled 6 melts of about 100 atoms (starting temperature 2400 to 3200 K) at 5.6 to 310 K/ps, at the stated density. Of several coolings of each, the amorphous one of lowest energy was annealed by the learned potential PET-MAD. The amorphous ones were 5 from NEP89 and 1 from the NEP fitted to PBEsol. VASP, in r²SCAN+rVV10 without spin, then relaxed each glass's atoms at 0 K. Springs hindered gas molecules from forming while it was hot. The density is an input. So fast a quench leaves far more dangling bonds than a real film has, and the composition may really crystallise or unmix.", "cells": 6, "density": {"method": "It's an input.", "g_per_cm3": 2.44}, "pressure": {"method": "The static pressure at that density, in r²SCAN+rVV10 by our DFT code.", "known_error": "It was within 1.5 GPa of VASP's in 19 films. It depends on the quench, and isn't a prediction of a deposited film's stress.", "gpa": 1.8}, "thermal_conductivity": {"method": "Calculated by the harmonic theory of Allen and Feldman, in r²SCAN+rVV10 without spin, by our plane-wave PAW DFT code. That relaxed each cell's atoms again at its volume, to 0.003 eV/Å, and found its force constants by perturbation theory, at 500 eV and the k-point (¼, ¼, ¼). They were interpolated to 4×4×4 wavevectors, with the long-ranged forces of the Born charges. Those forces are left out in cells 1, 2, 3, 4 and 6, where the filled and empty levels at that k-point, which may be a defect's, lie within 0.5 eV, and the levels there are smeared by 0.05 eV. A mode's diffusivity sums its couplings to the others by the heat flux, and we gave that sum's delta function a Gaussian's standard deviation of 1.1 to 1.2 meV, which is four spacings of the lower half of the modes. The modes have Bose–Einstein statistics, and the structure is frozen at every temperature. Anharmonicity, the long free paths of sound waves, any electrons' heat and a film's interfaces are left out.", "known_error": "It failed its check, and can read far too low. For 17 films of silicon nitride, silicon and carbon at room temperature, it gave a median 0.7 of the measured value, and 0.4 to 1.0 for eight in ten. It told them apart no better than one constant does. Hydrogenated silicon came out at a third of the measured value, and a bulk diamond-like carbon at under a tenth. Three carbon films read 0.8 to 1.5 at room temperature, and 0.4 to 0.9 at 100 K.", "numerical_tests": "In tests on ten networks' cells, more k-points moved the value at 300 K by 1% or less, and the Born charges' forces by up to 3%. Twice the atoms raised silicon's by 11%. VASP's force constants, with our own sum, agreed within about 1% in one cell.", "cautions": ["Some of these results are doubtful; see the notes after them."], "at_300_k_w_per_m_k": 0.797, "its_standard_error_over_the_cells": 0.01, "by_cell_at_300_k_w_per_m_k": {"1": 0.759, "2": 0.783, "3": 0.787, "4": 0.769, "5": 0.849, "6": 0.833}, "thermal_diffusivity_at_300_k_mm2_per_s": 0.454, "by_temperature_w_per_m_k": {"100 K": 0.463, "150 K": 0.619, "200 K": 0.709, "250 K": 0.763, "300 K": 0.797, "400 K": 0.834, "500 K": 0.853, "600 K": 0.863}, "notes_on_the_results": {"cautions": ["In cells 5 and 6, halving or doubling the Gaussian changes the value at 300 K by 11 to 12%.", "In every cell, halving or doubling the Gaussian changes the value at 100 K by 13 to 18%."]}}, "minimum_thermal_conductivity": {"method": "Cahill and Pohl's formula, for comparison, with the speeds of sound from Voigt's averages of VASP's r²SCAN+rVV10 elastic constants. For those a learned potential proposed how the ions follow a strain.", "known_error": "For 17 films, the value at 300 K was a median 0.75 of the measured one, and 0.55 to 1.5 for eight in ten. It told them apart no better than one constant does.", "longitudinal_and_transverse_speeds_km_per_s": [7.98, 4.52], "at_300_k_w_per_m_k": 1.1, "at_high_temperature_w_per_m_k": 1.4}, "thermodynamics": {"method": "Our harmonic sums over the same r²SCAN+rVV10 modes of our DFT code, at constant volume.", "known_error": "They weren't checked against measurements. They leave out anharmonicity, expansion, the glass transition and the configurational entropy.", "heat_capacity_j_per_g_k": {"100 K": 0.283, "150 K": 0.446, "200 K": 0.571, "250 K": 0.659, "300 K": 0.72, "400 K": 0.796, "500 K": 0.837, "600 K": 0.862}, "vibrational_entropy_at_300_k_j_per_k_and_mole_of_atoms": 19.4, "zero_point_energy_mev_per_atom": 64.9}, "vibrations": {"method": "Our sums over the same harmonic r²SCAN+rVV10 modes and Allen–Feldman diffusivities of our DFT code, with the cells pooled. A participation ratio is 1 where all atoms share a mode's energy equally.", "known_error": "They weren't checked against measurements. In four cells of various glasses, VASP's wavenumbers agreed within about 5 cm⁻¹ (root mean square). So small a cell describes the lowest band poorly, and overstates a localised mode's participation ratio.", "columns": ["per cent of the modes", "their mean diffusivity in mm²/s", "per cent of the conductivity at 300 K", "their mean participation ratio at Γ", "per cent of the infrared intensity at Γ, by the Born charges of cell 5"], "by_wavenumber_per_cm": {"0 to 50": [0.4, 4.58, 4.7, null, 0.0], "50 to 100": [3.9, 1.156, 12.6, 0.43, 0.4], "100 to 150": [12.5, 0.636, 21.7, 0.55, 0.5], "150 to 200": [13.0, 0.546, 18.9, 0.55, 0.7], "200 to 250": [5.8, 0.73, 10.8, 0.51, 0.7], "250 to 300": [6.4, 0.638, 10.1, 0.48, 1.3], "300 to 350": [7.9, 0.426, 7.8, 0.47, 2.3], "350 to 400": [8.8, 0.291, 5.6, 0.45, 3.7], "400 to 450": [10.8, 0.189, 4.2, 0.42, 2.2], "450 to 500": [13.0, 0.103, 2.5, 0.33, 3.4], "500 to 550": [8.8, 0.053, 0.8, 0.2, 3.4], "550 to 600": [3.2, 0.026, 0.1, 0.1, 7.8], "600 to 650": [0.4, 0.005, 0.0, 0.05, 4.0], "650 to 700": [0.1, 0.0, 0.0, 0.02, 0.0], "700 to 750": [0.4, 0.002, 0.0, 0.03, 0.0], "750 to 800": [1.3, 0.006, 0.0, 0.02, 10.8], "800 to 850": [1.2, 0.007, 0.0, 0.02, 28.2], "850 to 900": [1.2, 0.008, 0.0, 0.03, 23.0], "900 to 950": [0.9, 0.005, 0.0, 0.02, 7.5], "950 to 1000": [0.1, 0.0, 0.0, 0.02, 0.0], "1050 to 1100": [0.1, 0.0, 0.0, 0.02, 0.0]}}, "run_times": ["r²SCAN+rVV10 relaxation, perturbation theory and Allen–Feldman sums in our DFT code, 5 runs (100 atoms): 563 to 763 s each on 16 vCPUs (AMD EPYC).", "r²SCAN+rVV10 relaxation, perturbation theory with a field and Allen–Feldman sums in our DFT code (100 atoms): 902 s on 16 vCPUs (AMD EPYC)."]}